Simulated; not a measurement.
{"formula": "Cs4(SH)2Se", "space_group": "I4/mmm", "property": "refractive index and optical absorption", "method": {"name": "r²SCAN+rVV10 by independent particles, moved to HSE06's gap, without excitons, local fields, phonons or spin–orbit coupling", "program": "dft", "known_error": "In our tests on 54 crystals with direct gaps over 1.2 eV, it missed the refractive index measured below the gap by 3% on average, while Abbe numbers were about a quarter too high, and absorption near the edge was often only half the measured."}, "notes": ["The onsets share the error of HSE06's gap. In our tests on 150 semiconductors to which it gave 1 to 4 eV, HSE06 missed the measured gap by 0.3 eV on average, and was up to about 1 eV too narrow in ionic ones.", "The remaining notes are on the crystal's structure and ground state.", "The gap in r²SCAN+rVV10 is typically 20 to 30% too narrow, by our tests."], "structure": {"cell": {"a": 6.15, "c": 15.888}, "sites": [["Cs", "8g", 0, 0.5, 0.1301], ["H", "4e", 0, 0, 0.1753], ["Se", "2a", 0, 0, 0], ["S", "4e", 0, 0, 0.2612]], "relaxed_in": "r²SCAN+rVV10", "starting_structure": "a calculated one from the Alexandria database"}, "values": {"refractive_index_at_long_wavelengths": 1.87, "electronic_permittivity": 3.5, "refractive_index_at_589_nm": 1.95, "refractive_index_at_589_nm_by_polarisation": {"across c": 1.91, "along c": 2.03}, "birefringence_at_long_wavelengths": 0.092, "birefringence_at_589_nm": 0.115, "abbe_number": 12, "onset_of_direct_absorption_at_1_per_μm_eV": 3.13, "onset_above_band_gap_eV": 0.24, "onset_of_direct_absorption_at_10_per_μm_eV": 3.38, "direct_absorption_at_589_nm_per_μm": 0, "efficiency_of_an_ideal_solar_cell_0.5_μm_thick_by_direct_absorption_percent": 2.9}, "ground_state": {"method": "r²SCAN+rVV10", "program": "dft", "energy_above_hull_meV_per_atom": 29, "magnetic_order": "none"}, "notes_on_the_results": {"notes": ["Every transition is moved up by 0.69 eV, which makes the least direct gap 3.10 eV, as in HSE06. The band gap in HSE06 is 2.89 eV, and without phonons nothing is absorbed between the two.", "The transition across r²SCAN+rVV10's least direct gap, at Γ, is weak: its Kane energy 2|p|²/m is 0.91 eV, as a mean over polarisations (1.4 across c and 0.00 along c). That is summed over the 2 transitions within about 0.03 eV of the lowest. The first transition at that point whose mean Kane energy is 1 eV or more lies 1.94 eV higher.", "The polarisations' onsets lie close together: their spread, from where one reaches 1 per μm to where all do, is 0.07 eV.", "Up to 10 eV, the mean ε₂, smoothed by 0.1 eV, has 5 peaks, of which the lowest in energy and the most prominent are 2.3 at 3.5 eV, 2.9 at 5.2 eV, 3.0 at 5.6 eV and 3.5 at 6.7 eV.", "Sunlight (AM1.5G) offers 2.5 mA/cm² above the band gap of 2.89 eV, of which a film 500 nm thick on a mirror, with no reflection at its front, absorbs 1.2 by direct transitions. With only the radiative loss of a perfect absorber with that gap, a film's efficiency would be 2.9%."]}, "run_times": {"this_property": ["HSE06 single point with band energies (9 atoms, 32 k-points, bands at 3 k-points): 7 s on 16 vCPUs (AMD EPYC).", "r²SCAN+rVV10 single point with independent-particle optics (9 atoms, 75 k-points, 85 bands, k·p interpolation between the k-points): 46 s on 4 vCPUs (Intel Xeon).", "r²SCAN+rVV10 single point with independent-particle optics (9 atoms, 75 k-points, 1 k-point for the optics, 19 empty bands): 21 s on 4 vCPUs (Intel Xeon).", "Together these used 6.3 vCPU-minutes."]}}